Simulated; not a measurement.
{"formula": "YScO2Te", "space_group": "P2_1/m", "property": "dielectric response", "method": {"name": "r²SCAN perturbation theory, at 0 K", "program": "dft", "known_error": "In our tests against measurements, in r²SCAN, electronic permittivities over 5, in transition metals' compounds, were typically 16% too high (12 crystals), and static ones under 20 in those compounds were 13% off (10, mostly measured at room temperature)."}, "notes": ["The indices and the reflectance, at normal incidence, hold well below the gap and above the vibrations, and the polarisability is by Clausius and Mossotti's relation. A single permittivity is a mean over directions, and the single index and the reflectance follow from the mean electronic permittivity. The principal indices are listed lowest first, and the birefringence is their spread.", "Tensors have x along a and y in the plane of a and b, and a Born tensor is that of the atom at its site's listed position, with a row for each direction of the field. An element's sites are numbered in the structure's order.", "The listed frequencies are harmonic, at Γ and transverse, with each degenerate set given once. Stability away from Γ wasn't calculated.", "The values leave out spin–orbit coupling.", "The remaining notes are on the crystal's structure and ground state.", "The gap in r²SCAN is typically 20 to 30% too narrow, by our tests."], "caution": "Some of these results are doubtful; see the notes after them.", "structure": {"cell": {"a": 6.634, "b": 3.987, "c": 7.454, "beta": 108.28}, "sites": [["Y", "2e", 0.177, 0.25, 0.4276], ["Sc", "2e", 0.1423, 0.25, 0.9147], ["O", "2e", 0.982, 0.25, 0.6309], ["O", "2e", 0.9812, 0.25, 0.1092], ["Te", "2e", 0.5409, 0.25, 0.2455]], "relaxed_in": "r²SCAN", "starting_structure": "a calculated one from the Alexandria database"}, "values": {"static_permittivity": 17.3, "electronic_permittivity": 6.24, "ionic_permittivity": 11.0, "refractive_index": 2.5, "principal_refractive_indices": [2.382, 2.488, 2.618], "birefringence": 0.237, "reflectance_below_the_gap": 0.183, "electronic_polarisability_Å3_per_formula_unit": 14.2, "static_permittivity_tensor": [[14.0, 0, -3.0], [0, 18.1, 0], [-3.0, 0, 19.7]], "electronic_permittivity_tensor": [[5.79, 0, -0.35], [0, 6.19, 0], [-0.35, 0, 6.74]], "born_charges_e": [{"site": "Y", "mean": 3.94, "tensor": [[3.92, 0, -0.02], [0, 3.78, 0], [0.15, 0, 4.13]]}, {"site": "Sc", "mean": 4.02, "tensor": [[3.76, 0, -0.27], [0, 3.89, 0], [-0.47, 0, 4.41]]}, {"site": "O1", "mean": -2.97, "tensor": [[-2.72, 0, -0.26], [0, -2.92, 0], [-0.34, 0, -3.27]]}, {"site": "O2", "mean": -2.77, "tensor": [[-2.84, 0, 0.39], [0, -2.83, 0], [0.5, 0, -2.63]]}, {"site": "Te", "mean": -2.23, "tensor": [[-2.12, 0, 0.17], [0, -1.93, 0], [0.16, 0, -2.64]]}], "infrared_active_frequencies_cm-1": [72, 92, 141, 160, 163, 269, 342, 366, 418, 456, 464, 546], "permittivity_that_each_adds": [1.79, 2.65, 0.56, 0.08, 0.77, 0.5, 1.95, 0.36, 0.99, 1.03, 0.15, 0.18], "other_optical_frequencies_cm-1": [69, 93, 112, 146, 157, 193, 194, 267, 307, 329, 379, 459, 517, 533, 534], "highest_polar_longitudinal_frequency_cm-1": 603}, "ground_state": {"method": "r²SCAN", "program": "dft", "energy_above_hull_meV_per_atom": 4, "magnetic_order": "none"}, "notes_on_the_results": {"notes": ["The k-mesh may be coarse for the vibrations. It wasn't refined further, since a small error in their forces would change the static permittivity by under 4%.", "Of the 11.0 that the ions add to the mean permittivity, 2.65 comes from the vibration at 92 cm⁻¹ (kinetic energy 50% Te, 27% Sc and 15% Y), 1.95 from that at 342 cm⁻¹ (81% O and 13% Sc) and 1.79 from that at 72 cm⁻¹ (56% Te, 17% Y and 17% Sc). The polar vibrations' mean frequency, weighted by what each adds and taken over inverse squares, is 121 cm⁻¹.", "The lowest optical vibration's kinetic energy is 99% Te, and the highest one's 90% O.", "The structure's symmetry forbids piezoelectricity."]}, "run_times": {"this_property": ["r²SCAN DFPT Γ-point phonons, permittivity and Born charges with their ground state (10 atoms, 80 k-points, further k-points of its own for the field's response): 71 s on 16 vCPUs (AMD EPYC)."]}}